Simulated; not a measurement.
{"formula": "V2MoRh", "space_group": "P4/mmm", "property": "magnetic ordering temperature, exchange couplings and magnons", "method": {"name": "r²SCAN linear response, with a classical Monte Carlo", "program": "The DFT code and UppASD 6.0.2"}, "notes": ["The spins are turned slightly, with all the electrons free to relax, and the energy is mapped on E = −Σ J e·e over pairs of unit vectors, so a positive J favours parallel spins.", "The Curie–Weiss temperature is much rougher than an ordering temperature, and can have the wrong sign where couplings compete.", "A coupling's neighbours are the number of such pairs that an atom of its first site has, on average."], "caution": "Some of these results are doubtful; see the notes after them.", "structure": {"cell": {"a": 4.287, "c": 3.03}, "sites": [["V", "2e", 0, 0.5, 0.5], ["Mo", "1a", 0, 0, 0], ["Rh", "1c", 0.5, 0.5, 0]], "relaxed_in": "r²SCAN", "starting_structure": "a calculated one from the Alexandria database"}, "values": {"curie_temperature_K": 137, "mean_field_temperature_K": 167, "curie_weiss_temperature_K": 167, "model_keeps_the_order": true, "magnon_bandwidth_meV": 244, "mean_spins_with_what_they_induce_μB": {"V": 0.5}, "chief_couplings": [{"pair": "V–V", "distance_Å": 3.03, "neighbours": 6, "J_meV": 3.93}, {"pair": "V–V", "distance_Å": 4.29, "neighbours": 2, "J_meV": 2.45}, {"pair": "V–V", "distance_Å": 4.29, "neighbours": 8, "J_meV": 1.01}, {"pair": "V–V", "distance_Å": 4.29, "neighbours": 2, "J_meV": 0.37}, {"pair": "V–V", "distance_Å": 5.25, "neighbours": 4, "J_meV": 1.65}, {"pair": "V–V", "distance_Å": 5.25, "neighbours": 4, "J_meV": 0.64}, {"pair": "V–V", "distance_Å": 6.06, "neighbours": 2, "J_meV": -1.54}, {"pair": "V–V", "distance_Å": 6.06, "neighbours": 4, "J_meV": 0.03}, {"pair": "V–V", "distance_Å": 6.78, "neighbours": 16, "J_meV": -0.21}, {"pair": "V–V", "distance_Å": 6.78, "neighbours": 8, "J_meV": 0.1}, {"pair": "V–V", "distance_Å": 9.59, "neighbours": 8, "J_meV": 0.17}, {"pair": "V–V", "distance_Å": 9.59, "neighbours": 4, "J_meV": -0.07}, {"pair": "V–V", "distance_Å": 9.59, "neighbours": 12, "J_meV": 0.06}, {"pair": "V–V", "distance_Å": 12.12, "neighbours": 2, "J_meV": 0.22}, {"pair": "V–V", "distance_Å": 12.12, "neighbours": 4, "J_meV": -0.02}]}, "ground_state": {"method": "r²SCAN", "program": "dft", "energy_above_hull_meV_per_atom": 47, "magnetic_order": "ferrimagnetic"}, "notes_on_the_results": {"notes": ["In this calculation it is a metal. The moments on Mo (0.32 μB) and Rh (0.23 μB) count as induced, and not as spins. Induced moments are by Hirshfeld's partitioning.", "All of one atom's couplings add up to: V +43.1 meV. The model fades them out between 12 and 24 Å, and each sum is of the faded ones, though the chief couplings are given whole.", "In the model this order is stable against every small turn, so no spiral, canting or other order lies lower.", "Moments this small change their size as they turn, which the model leaves out, so the temperatures may be wrong by a factor of two or more.", "The magnons are from linear spin-wave theory without anisotropy, and the stiffness D of ħω = Dq² is 381 meV Å², the geometric mean of three principal values that run from 320 to 420. That is an exchange stiffness A of 2.7 pJ/m. But the long waves depend too much on distant couplings for that to be given as a value. The higher magnons would be broadened by the electrons' spin flips. The model holds these small moments at a fixed size, so its magnons may be far off.", "The response is on a k-mesh of 1,728 points, with a smearing of 0.1 eV.", "A metal's distant couplings converge slowly. In our test on 142 metals of up to 16 atoms, by the force theorem, a k-mesh 1.5 times as fine, with the couplings faded out by 36 Å, changed the mean-field temperature by a median 1%. It changed those stiffnesses and magnon speeds that we would give as values by a median 3%, and one in ten by over 14%, and it reversed the order's stability against small turns in 9 of the metals.", "The remaining notes are on the crystal's structure and ground state.", "DFT often gives a metal weak moments that the real one lacks, so this one's may not be real."]}, "run_times": {"this_property": ["r²SCAN single point (4 atoms, 250 k-points, spin-polarised, light settings): 8 s on 4 vCPUs (Intel Xeon).", "r²SCAN single point with exchange couplings (4 atoms, 1,728 k-points, spin-polarised): 15 min on 4 vCPUs (Intel Xeon).", "UppASD, classical Heisenberg Monte Carlo temperature scan with the model's ground state and spin waves (2 spins and 2,102 couplings per cell, supercells of some thousands of spins): 7.5 min on 4 vCPUs (AMD EPYC).", "Together these used 91 vCPU-minutes."]}}